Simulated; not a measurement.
{"formula": "Y2FeRu3", "space_group": "R-3m", "property": "phonon-limited electrical resistivity", "method": {"name": "Harmonic phonons and their coupling to each spin's electrons by linear response in PBEsol, without spin–orbit coupling, and then the Boltzmann equation with the spins held in the ground state's order, whose result our own script scales to the converged plasma energies", "program": "dft", "known_error": "It leaves out magnons and disorder of the spins, and in our tests it gave 0.24 to 0.79 times the measured resistivities of seven magnets that are ordered at 300 K, and Fe's current a polarisation of 21%, against 77% measured in a film (arXiv:2412.20531)."}, "notes": ["Fe and Ru are ordered here on sites with like surroundings, over which a real sample may mix them at random. The resistivity is the ordered model's. Scattering by disorder is left out, and can far outweigh the phonons', so the disordered alloy's may be many times higher.", "The mesh of phonons stands for a supercell 12 Å wide.", "The resistivity that is given without an axis is the inverse of the conductivity's mean over directions, any mean free path is a mean too, and each plasma energy a root mean square.", "Magnons and disorder of the spins are left out. They add to the resistivity and mix the two spins' currents, the more so the nearer the ordering temperature is, which isn't calculated here.", "A magnet's phonons are interpolated plainly, with no correction from the mesh for the Fermi surface, which can put λ a fifth or more off.", "These numbers are for spins that are held in order, which can itself make directions differ. If the real crystal orders only below 300 K, or not at all, then at 300 K its current isn't polarised, and any disordered moments may scatter more than the phonons do.", "It's in PBEsol since we don't run r²SCAN's linear response on magnets.", "The remaining notes are on the crystal's structure and ground state.", "r²SCAN can give a metal moments that are too large, or that the real one lacks, and can choose the wrong order."], "caution": "Some of these results are doubtful; see the notes after them.", "values": {"resistivity_300K_microohm_cm": 45, "resistivity_by_axis_300K_microohm_cm": {"a": 40, "c": 60}, "current_weighted_mean_free_path_300K_nm": 4.6, "currents_spin_polarisation_towards_the_majority_percent": 34, "largest_size_of_that_polarisation_along_any_direction_percent": 49, "carriers_by_spin": {"majority": {"plasma_energy_eV": 2.6, "states_at_fermi_level_per_eV_per_atom": 0.26, "electron_phonon_coupling_lambda": 0.5, "transport_electron_phonon_coupling": 0.41}, "minority": {"plasma_energy_eV": 2.7, "states_at_fermi_level_per_eV_per_atom": 0.55, "electron_phonon_coupling_lambda": 0.94, "transport_electron_phonon_coupling": 0.87}}}, "structure": {"cell": {"a": 5.368, "c": 12.565}, "sites": [["Y", "6c", 0, 0, 0.3752], ["Fe", "3a", 0, 0, 0], ["Ru", "9d", 0.5, 0, 0.5]], "relaxed_in": "r²SCAN", "starting_structure": "a calculated one from the Alexandria database"}, "ground_state": {"method": "r²SCAN", "program": "dft", "energy_above_hull_meV_per_atom": 0, "magnetic_order": "ferromagnetic"}, "notes_on_the_results": {"notes": ["The values aren't for the structure given, but for the one to which it relaxes again in PBEsol, where its volume is 3.6% smaller. The moments within its atoms' spheres are 28% below the ground state's, and its net moment is 1.97 μB per formula unit, against the ground state's 2.03.", "The current is shared between the spins by Ziman's formula, as if only phonons scattered, and no collision flipped a spin. Its polarisation is then +34% in the mean over directions, and runs from −12% to +49% with the direction.", "Any mean free path isn't scaled to the converged plasma energies, and its convergence wasn't checked. With an eighth of the points on the mesh for the Fermi surface, the resistivity differs by up to 4%. For any spin that carries much of the current, the full mesh's density of states is within 3% of the converged one. The phonons' own mesh wasn't refined. At q = (0, 0, 1.5) and q = (0.5, 0, 0.5) in the reciprocal axes of the cell that is given, where a distortion would double the primitive cell, the phonons are merely interpolated, so an instability there could be missed."]}, "run_times": {"this_property": ["PBEsol single point, 2 runs (6 atoms, spin-polarised): 6 s (108 k-points) and 20 s (1,024 k-points) on 4 vCPUs (Intel Xeon).", "PBEsol relaxation (6 atoms, 7×7×7 k-mesh, spin-polarised, 5 steps): 16 s on 4 vCPUs (Intel Xeon).", "PBEsol DFPT electron–phonon coupling with its ground state and Boltzmann resistivity (6 atoms, 432 k-points, 16-point q-mesh, 8,192-point fine k- and q-mesh, spin-polarised): 14 min on 60 vCPUs (Intel Xeon).", "Together these used 14 vCPU-hours."]}}